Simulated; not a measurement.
{"formula": "Al4SbAs3", "space_group": "P-43m", "property": "phonon spectrum", "method": {"name": "harmonic phonons by finite displacements in r²SCAN+rVV10", "program": "The DFT code for the forces and phonopy 4.13 for the interpolation, with our own scripts for the force constants and sums", "known_error": "In our tests of r²SCAN on insulators without moments, the highest optical frequency at Γ, without any longitudinal shift, was typically 1.3% from the measured one (91 crystals) and the entropy at 298 K 1.2% (62), with nine in ten within about 6 and 4%, but one soft polar mode was 30% too low."}, "notes": ["The force constants are from frozen waves at 6 distinct wavevectors, on a superlattice that is at least 20 Å across.", "The LO–TO splitting is from Born charges and ε∞ found by perturbation theory with r²SCAN.", "The sums over the modes are given whether or not the crystal survives to each temperature, and leave out anharmonicity and thermal expansion.", "An instability between the calculated wavevectors could be missed, as could a weak one to a uniform strain.", "The Debye temperature is that of a Debye spectrum with the same mean frequency, and can lie far from the usual one, which rests on the sound waves.", "The dispersion's lines are in the reciprocal axes of the conventional cell, and run from Γ up to the wave that doubles the primitive cell. A point with * is interpolated, which is least sure for the lowest branches, and can make a real mode imaginary. At ζ = 0 the longitudinal modes have their shift for that direction.", "The values leave out spin–orbit coupling.", "The remaining notes are on the crystal's structure and ground state.", "Without spin–orbit coupling, a narrow gap in r²SCAN+rVV10 of a compound of Sb, Te, Hg or Tl can be too wide as well as too narrow.", "With spin–orbit coupling a gap in r²SCAN+rVV10 is usually too narrow, so it needn't be nearer the real one than the gap without."], "values": {"has_imaginary_modes": false, "highest_frequency_cm-1": 395, "optical_frequencies_at_gamma_cm-1": [89, 89, 89, 98, 98, 98, 202, 202, 202, 314, 314, 314, 323, 323, 323, 347, 347, 347, 373, 373, 395], "frequencies_at_zone_boundary_cm-1": {"R": [63, 63, 63, 72, 72, 73, 73, 73, 194, 194, 194, 212, 330, 330, 334, 334, 334, 339, 339, 339, 359, 359, 359, 369], "X": [74, 74, 85, 85, 112, 120, 120, 132, 143, 146, 185, 185, 321, 321, 323, 323, 323, 325, 333, 333, 334, 336, 380, 382], "M": [76, 76, 87, 88, 107, 121, 121, 128, 164, 164, 170, 176, 323, 323, 325, 326, 326, 333, 333, 339, 345, 350, 350, 353]}, "dispersion_cm-1": {"(ζ, 0, 0)": {"ζ = 0": [0, 0, 0, 89, 89, 89, 98, 98, 98, 202, 202, 202, 314, 314, 314, 323, 323, 324, 347, 347, 373, 373, 381, 395], "ζ = 1/8*": [25, 25, 37, 90, 90, 94, 101, 101, 103, 199, 200, 200, 315, 315, 315, 324, 324, 325, 346, 346, 367, 370, 380, 391], "ζ = 1/4*": [48, 48, 73, 90, 90, 106, 108, 108, 115, 187, 194, 194, 316, 317, 317, 324, 324, 326, 342, 342, 353, 361, 378, 383], "ζ = 3/8*": [65, 65, 87, 87, 102, 117, 117, 122, 127, 168, 188, 188, 318, 319, 319, 323, 323, 329, 336, 337, 337, 347, 379, 381], "ζ = 1/2": [74, 74, 85, 85, 112, 120, 120, 132, 143, 146, 185, 185, 321, 321, 323, 323, 323, 325, 333, 333, 334, 336, 380, 382]}, "(ζ, ζ, 0)": {"ζ = 0": [0, 0, 0, 89, 89, 89, 98, 98, 98, 202, 202, 202, 314, 314, 314, 323, 323, 324, 347, 347, 373, 373, 381, 395], "ζ = 1/8*": [27, 37, 56, 90, 92, 96, 101, 102, 111, 195, 197, 198, 315, 316, 316, 324, 324, 325, 345, 346, 364, 366, 377, 387], "ζ = 1/4": [50, 69, 92, 96, 99, 106, 110, 112, 132, 178, 184, 190, 317, 317, 319, 324, 326, 327, 338, 342, 349, 354, 370, 373], "ζ = 3/8*": [67, 85, 91, 98, 98, 112, 118, 133, 146, 165, 175, 183, 318, 319, 323, 324, 329, 330, 336, 338, 344, 347, 356, 364], "ζ = 1/2": [76, 76, 87, 88, 107, 121, 121, 128, 164, 164, 170, 176, 323, 323, 325, 326, 326, 333, 333, 339, 345, 350, 350, 353]}, "(ζ, ζ, ζ)": {"ζ = 0": [0, 0, 0, 89, 89, 89, 98, 98, 98, 202, 202, 202, 314, 314, 314, 323, 323, 324, 347, 347, 373, 373, 381, 395], "ζ = 1/8*": [35, 35, 72, 90, 90, 97, 104, 112, 112, 193, 193, 197, 316, 316, 316, 324, 324, 326, 345, 345, 362, 362, 375, 383], "ζ = 1/4*": [57, 57, 88, 88, 93, 108, 127, 127, 141, 177, 177, 191, 319, 319, 321, 326, 326, 330, 342, 342, 348, 348, 363, 367], "ζ = 3/8*": [64, 64, 78, 78, 81, 85, 98, 98, 181, 186, 186, 202, 327, 327, 329, 332, 332, 337, 339, 339, 350, 350, 359, 363], "ζ = 1/2": [63, 63, 63, 72, 72, 73, 73, 73, 194, 194, 194, 212, 330, 330, 334, 334, 334, 339, 339, 339, 359, 359, 359, 369]}}, "density_of_states": {"bin_width_cm-1": 20, "percent_of_modes": [0, 0, 2, 7, 12, 9, 5, 2, 5, 8, 0, 0, 0, 0, 0, 7, 25, 11, 7, 0]}, "mean_frequency_cm-1": 229, "mean_frequency_by_element_cm-1": {"Al": 296, "Sb": 132, "As": 171}, "debye_temperature_of_the_mean_frequency_K": 438, "widest_gap_cm-1": 102, "branch_groups": [{"branches": 12, "range_cm-1": [0, 212], "kinetic_energy_percent": {"As": 60, "Sb": 22, "Al": 18}}, {"branches": 12, "range_cm-1": [314, 395], "kinetic_energy_percent": {"Al": 82, "As": 15}}], "zero_point_energy_meV_per_atom": 42.5, "vibrational_free_energy_meV_per_atom": {"50 K": 42, "100 K": 39, "200 K": 24, "298 K": 0, "600 K": -117, "1000 K": -329}, "vibrational_entropy_J_per_K_mol_atoms": {"50 K": 2.8, "100 K": 8.7, "200 K": 19.8, "298 K": 28.1, "600 K": 44.5, "1000 K": 56.9}, "isochoric_heat_capacity_J_per_K_mol_atoms": {"50 K": 5.6, "100 K": 12.0, "200 K": 19.5, "298 K": 22.1, "600 K": 24.2, "1000 K": 24.7}, "isochoric_specific_heat_at_298_K_J_per_g_K": 0.39, "mean_on_site_force_constant_N_per_m": {"Al": 153, "Sb": 180, "As": 165}, "rms_displacement_along_one_axis_at_298_K_Å": {"Al": 0.093, "Sb": 0.087, "As": 0.087}, "rms_displacement_along_one_axis_at_0_K_Å": {"Al": 0.052, "Sb": 0.038, "As": 0.042}}, "structure": {"cell": {"a": 5.79}, "sites": [["Al", "4e", 0.2591, 0.2591, 0.2591], ["Sb", "1a", 0, 0, 0], ["As", "3c", 0, 0.5, 0.5]], "relaxed_in": "r²SCAN+rVV10", "starting_structure": "an ordered model of a disordered alloy, made by putting other elements into a structure from the Materials Project or the Crystallography Open Database and relaxing it with the learned potential PET-OMat"}, "ground_state": {"method": "r²SCAN+rVV10", "program": "dft", "energy_above_hull_meV_per_atom": 30, "magnetic_order": "none"}, "notes_on_the_results": {"notes": ["The optical frequencies at Γ are without the shift of the longitudinal modes, which takes none above the highest.", "The zone's boundary is listed only where a wave doubles the cell. The softest mode there has 66% of its kinetic energy on Sb, 18% on Al and 17% on As. Sb moves furthest."]}, "run_times": {"this_property": ["r²SCAN+rVV10 single point, 5 runs (8 atoms, 128 k-points): 8 to 17 s each on 4 vCPUs (AMD EPYC), summing to 71 s.", "r²SCAN+rVV10 single point, 24 runs: from 6 s (16 atoms, 64 k-points) to 29 s (32 atoms, 32 k-points) on 16 vCPUs, summing to 7.0 min.", "r²SCAN DFPT permittivity and Born charges with their ground state (8 atoms, 108 k-points, 500-point k-mesh for the density and further k-points of its own for the field's response): 38 s on 4 vCPUs (AMD EPYC).", "phonopy, phonon spectrum and thermal properties from given force constants (8 atoms): 2 s on 4 vCPUs (AMD EPYC).", "phonopy, phonon density of states from given force constants (8 atoms): 2 s on 4 vCPUs (AMD EPYC).", "phonopy, phonon dispersion from given force constants (8 atoms): 2 s on 4 vCPUs (AMD EPYC).", "Together these used 2.0 vCPU-hours."]}}